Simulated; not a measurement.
{"formula": "CaAgCuF6", "space_group": "P-1", "property": "orbital make-up of the electronic states", "method": {"name": "r²SCAN+U (U = 3 eV on Cu), with Löwdin's projections of the states", "program": "our DFT code", "known_error": "In our tests on eleven compounds of Cr to Ni, VASP's U, which acts on other orbitals than our DFT code's, gave the d states 1 to 9 points more of the valence edge, in one made the lowest empty state another band's, and moved the d states' centre up by up to 0.4 eV and the anion's p down by up to 0.6 in the five where those were compared, while another choice of orbitals often changes a share by 10 to 60% of itself."}, "notes": ["Our DFT code projects the states on free atoms' orbitals, made orthogonal by Löwdin's method, and our own script averages over energy, so counts and shares are approximate.", "A shell's centre is the mean energy of the middle 80% of its filled states, over all its element's atoms, and its marks are the means around their 10% and 90% points. Its count includes its share of the bonds, so a formally empty shell has one too.", "What a shell has below the lowest energy that is counted, as in the 2s bands of N, O and F, is left out, so its count can be short.", "Energies are from the valence-band top, and states are counted down to −12 eV. A shell may have gaps between its marks, so its centre is a mean and needn't be a level. Weight in a distant band can pull a mark far out, and the centre too.", "The U lowers the filled states of the shell that it acts on and raises the empty ones, so these figures depend on its size.", "The shares of the highest filled and the lowest empty state are means over any states that are degenerate with them. Those within 0.3 eV can differ, since a flatter band nearby can outweigh that state.", "The rest of the states lies in shells that aren't named, such as most elements' outer s, or in no orbital, as between the atoms. Most metals' empty p shells aren't projected on, so their neighbours' counts and shares take in part of that weight.", "The empty d shell of Ca is projected on for the shares, and not for the counts.", "The d shell of Ca is wide enough to take in part of the neighbours' states, so its weight in the filled states can be too high.", "The remaining notes are on the crystal's structure and ground state.", "r²SCAN+U can choose the wrong magnetic order, or give one to a crystal that really has none.", "Where Cu is beyond divalent, the gap and the moments can be false: r²SCAN with a U gave both to LaCuO₃, whose films are paramagnetic metals (Wang et al., arXiv:2504.07369, 2025).", "With a U, an order of the d orbitals can distort a crystal far more than it really does."], "caution": "The crystal's structure or ground state is in some doubt; see the notes after the results.", "values": {"filled_shells": {"Ag 4d": {"electrons_per_atom": 9.3, "centre_eV": -2.14, "lower_mark_eV": -4.6, "upper_mark_eV": -0.5}, "Cu 3d": {"electrons_per_atom": 9.1, "centre_eV": -3.0, "lower_mark_eV": -5.3, "upper_mark_eV": -1.0}, "F 2p": {"electrons_per_atom": 5.7, "centre_eV": -2.94, "lower_mark_eV": -4.8, "upper_mark_eV": -1.2}}, "shares_within_0.3_eV_of_the_valence_band_top_percent": {"F 2p": 43, "Ag 4d": 42, "Cu 3d": 11, "the rest": 3}, "shares_within_0.3_eV_of_the_conduction_band_bottom_percent": {"Ag 4d": 57, "F 2p": 35, "Cu 3d": 3, "Ca 3d": 1, "the rest": 4}, "shares_of_the_highest_filled_state_percent": {"F 2p": 46, "Ag 4d": 42, "Cu 3d": 9, "the rest": 2}, "shares_of_the_lowest_empty_state_percent": {"Ag 4d": 62, "F 2p": 31, "Ca 3d": 1, "Cu 3d": 1, "the rest": 5}}, "structure": {"cell": {"a": 5.583, "b": 5.589, "c": 9.088, "alpha": 91.83, "beta": 91.54, "gamma": 118.65}, "sites": [["Ag", "1a", 0, 0, 0], ["Ag", "1b", 0, 0, 0.5], ["Ca", "2i", 0.3255, 0.6776, 0.2493], ["Cu", "2i", 0.3369, 0.66, 0.7501], ["F", "2i", 0.0222, 0.3204, 0.8837], ["F", "2i", 0.0338, 0.6401, 0.6411], ["F", "2i", 0.323, 0.0246, 0.3829], ["F", "2i", 0.3231, 0.3547, 0.6354], ["F", "2i", 0.355, 0.9634, 0.8599], ["F", "2i", 0.3605, 0.3273, 0.1355]], "relaxed_in": "r²SCAN+U (U = 3 eV on Cu)", "starting_structure": "a calculated one from the Alexandria database"}, "ground_state": {"method": "r²SCAN+U", "program": "our DFT code", "energy_above_hull_meV_per_atom": 85, "magnetic_order": "antiferromagnetic"}, "notes_on_the_results": {"notes": ["The remaining notes are on the crystal's structure and ground state.", "The crystal's structure is within 0.1 Å of space group C2/c.", "The crystal's relaxation began in space group P-31c with 18 atoms in the primitive cell, and didn't keep that symmetry.", "The electrons with a U may settle in several states, and this is the lowest that a search found in this cell.", "The crystal has moments on Ag, which has no U, and in our tests on such compounds the gap in r²SCAN+U was typically a third of HSE06's."]}, "run_times": {"this_property": ["Our DFT code, r²SCAN+U single point with density of states, 2 runs (36 atoms, 72 k-points, 360-point k-mesh for the density of states, spin-polarised): 13 min each on 16 vCPUs (AMD EPYC).", "Of these, the runs added for the analysis of the shells (methods run: r²SCAN+U) used 3.4 vCPU-hours.", "Of these, the runs added for the analysis of the band edges (methods run: r²SCAN+U) used 3.5 vCPU-hours.", "A calculation may also rest on runs that weren't added for it."]}}